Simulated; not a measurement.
{"formula": "AgBF4", "space_group": "Pnma", "property": "Seebeck coefficient against doping and temperature", "of": {"carriers": "holes"}, "method": {"name": "Boltzmann equation at a constant relaxation time, on HSE06's bands with spin–orbit coupling, as our own script fitted them to its levels and r²SCAN's", "program": "The DFT code and BoltzTraP2 26.3.1", "known_error": "In our only tests with gaps over 1 eV in r²SCAN, on three oxides and TiCoSb, whose gaps reach 2.2 eV, it fell short of all 14 measured coefficients, typically by a third. Our checks add no k-points between the lines that a note describes, so a value can occasionally be off by several times what they show, above all where many bands cross near an edge, as in a supercell."}, "notes": ["Each mass is that of one parabolic band with as many holes and the same conductivity or Seebeck coefficient.", "The values without an axis are for grains of all orientations side by side.", "While one sign of carrier conducts, the coefficient depends on how the relaxation time changes with energy, and not on its length. The second set of values has scattering in proportion to the density of states, which in doped crystals missed measurements by more, nearly always falling short, and sometimes had the wrong sign.", "Doping only moves the Fermi level in the static crystal's bands, which is crude at 10²¹ per cm³. Phonon drag and polarons are left out, and whether the crystal can be so doped or so heated isn't calculated.", "The remaining notes are on the crystal's structure and ground state.", "r²SCAN puts Cu's and Ag's filled d levels too high, so such a compound's gap is typically 1 to 2 eV too narrow, and can close."], "caution": "Some of these results are doubtful; see the notes after them.", "values": {"net_doping_per_cm3": [1e+18, 1e+19, 1e+20, 1e+21], "seebeck_coefficient_microvolt_per_K": {"300 K": [834, 636, 437, 239], "600 K": [883, 685, 486, 287], "900 K": [911, 712, 514, 315]}, "seebeck_coefficient_with_scattering_by_density_of_states_microvolt_per_K": {"300 K": [793, 595, 397, 202], "600 K": [862, 664, 465, 267], "900 K": [897, 699, 500, 302]}, "seebeck_coefficient_by_axis_microvolt_per_K": {"a": {"300 K": [834, 636, 437, 238], "600 K": [868, 670, 471, 271], "900 K": [892, 694, 495, 296]}, "b": {"300 K": [801, 603, 405, 209], "600 K": [889, 691, 492, 296], "900 K": [930, 732, 534, 336]}, "c": {"300 K": [903, 705, 507, 318], "600 K": [953, 754, 556, 357], "900 K": [959, 761, 562, 363]}}, "conductivity_over_relaxation_time_1e18_per_ohm_m_s": {"300 K": [0.0013, 0.013, 0.13, 1.2], "600 K": [0.00072, 0.0072, 0.072, 0.69], "900 K": [0.00047, 0.0047, 0.047, 0.46]}, "conductivity_over_relaxation_time_by_axis_1e18_per_ohm_m_s": {"a": {"300 K": [0.003, 0.03, 0.3, 2.9], "600 K": [0.0015, 0.015, 0.15, 1.5], "900 K": [0.00093, 0.0093, 0.093, 0.89]}, "b": {"300 K": [0.00066, 0.0066, 0.065, 0.58], "600 K": [0.00032, 0.0032, 0.032, 0.31], "900 K": [0.00023, 0.0023, 0.022, 0.22]}, "c": {"300 K": [0.0003, 0.003, 0.03, 0.29], "600 K": [0.0003, 0.003, 0.03, 0.3], "900 K": [0.00026, 0.0026, 0.026, 0.26]}}, "fermi_level_below_the_valence_band_top_eV": {"300 K": [-0.2, -0.14, -0.08, -0.02], "600 K": [-0.46, -0.34, -0.22, -0.1], "900 K": [-0.73, -0.55, -0.37, -0.19]}, "conductivity_mass_in_electron_masses": {"300 K": [21, 21, 21, 23], "600 K": [39, 39, 39, 41], "900 K": [60, 60, 60, 62]}, "seebeck_mass_in_electron_masses": {"300 K": [14, 14, 14, 13], "600 K": [10, 10, 10, 9.9], "900 K": [8.4, 8.4, 8.4, 8.2]}, "highest_power_factor_over_relaxation_time_1e10_W_per_m_K2_s": {"300 K": 7.1, "600 K": 5.7, "900 K": 4.5}, "doping_at_that_power_factor_per_cm3": {"300 K": 1e+21, "600 K": 1e+21, "900 K": 1e+21}, "seebeck_coefficient_at_that_power_factor_microvolt_per_K": {"300 K": 239, "600 K": 287, "900 K": 315}, "gap_of_these_bands_eV": 5.23}, "structure": {"cell": {"a": 8.016, "b": 5.25, "c": 6.709}, "sites": [["Ag", "4c", 0.1791, 0.25, 0.1675], ["B", "4c", 0.0665, 0.25, 0.6847], ["F", "4c", 0.2008, 0.25, 0.5523], ["F", "4c", 0.4153, 0.25, 0.9164], ["F", "8d", 0.0768, 0.0321, 0.8076]], "relaxed_in": "r²SCAN", "starting_structure": "a measured one from the Crystallography Open Database"}, "ground_state": {"method": "r²SCAN", "program": "dft", "energy_above_hull_meV_per_atom": 0, "magnetic_order": "none"}, "notes_on_the_results": {"notes": ["The holes are so heavy that they may hop rather than move in bands, which the calculation assumes.", "The bands are r²SCAN's, corrected by a fit to HSE06's own levels at 38 k-points. Near the edges the fit misses a point that is left out of it by about 1 meV, on average.", "The bands have a gap of 5.23 eV, against a gap of 3.58 eV in r²SCAN with spin–orbit coupling.", "Within 0.3 eV of their top, the valence bands have maxima at Γ (one valley), at the zone-boundary point k = (0, 0, 0.5) (one valley, 0.02 eV lower), at Γ (one valley, 0.07 eV lower), at the zone-boundary point k = (0.5, 0, 0) (one valley, 0.10 eV lower) and further off at other points. Here k is in the reciprocal axes of the conventional cell. Valleys with a barrier of under 15 meV between them count as one. Where two bands cross, the interpolation can make the crossing look like a valley.", "The sums count the calculated bands' states within 1.2 eV of the band edges, with BoltzTraP2's limit on the Fermi function's argument (fd._FD_XMAX) set to 60. For the second set, our script finds the mean squared velocity at each energy in bins of 0.005 meV, on up to eight randomly shifted k-meshes.", "BoltzTraP2 interpolated the bands from 275 k-points that symmetry leaves distinct, and misses further points near the edges by about 1 meV. The crystal's lattice planes lie up to 8.0 Å apart, so each k-point near a band edge was put on a line of 12 across the zone, at right angles to those planes. As a check, the sums were repeated with lines of half as many, and with a Fourier series that is smoother from one line to the next, each time with other random shifts. That changes the given tables of Seebeck coefficients and conductivities by 5% or less, with a coefficient's size taken as at least 86 μV/K and at most 500.", "The highest power factor is sought among the dopings of 10¹⁷ to 10²¹ per cm³ that give the coefficient the carriers' own sign, and leave the Fermi level within 0.5 eV of the gap. At 300, 600 and 900 K it is still rising at one of those limits."]}, "run_times": {"this_property": ["r²SCAN+SOC single point with band energies, 8 runs (24 atoms, 36 k-points): from 17 s (bands at 8 k-points) to 97 s (bands at 67 k-points) on 16 vCPUs, summing to 5.4 min.", "Gaussian-process model of a hybrid's correction to the bands, 3 runs: 2 s each on 4 vCPUs (AMD EPYC), summing to 6 s.", "HSE06+SOC single point with band energies, 4 runs (24 atoms, 18 k-points, light settings): from 91 s (bands at 6 k-points) to 2.2 min (bands at 9 k-points) on 32 vCPUs (AMD EPYC), summing to 7.5 min.", "BoltzTraP2, band interpolation and Boltzmann transport, 3 runs (24 atoms, 22 bands): from 23 s to 26 s (both of those: 275 irreducible k-points) on 4 vCPUs (AMD EPYC), summing to 73 s.", "BoltzTraP2, band interpolation and search for valleys (24 atoms, 22 bands, 82 irreducible k-points): 3 s on 4 vCPUs (AMD EPYC).", "Together these used 5.5 vCPU-hours."]}}